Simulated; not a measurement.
{"formula": "Ni8Ru", "space_group": "I4/mmm", "property": "relaxed structure and formation energy", "method": {"name": "r²SCAN", "program": "dft", "known_error": "On magnetic metals in our tests, it missed measured formation enthalpies by 0.08 eV per atom and volumes by 2% on average. Its competing phases and elements may have used any of our builds. Put on one zero, their energies agreed within 0.13 meV per atom in nine of ten, but about one magnetic run in fifty ended in another state."}, "notes": ["A learned potential took the relaxation's first steps, and DFT finished it. No distortion of lower symmetry was looked for, except any that an order of spins or orbitals brings, so the crystal may be unstable against one.", "The hull is built from a list of measured and predicted phases of these elements, in the same method. Most of those were relaxed by a learned potential and then loosely by DFT, which in a few left the potential's cell as it was.", "In our tests the cohesive energies of 22 transition metals missed by 0.4 eV per atom on average, and a compound carries its elements' errors in proportion.", "The states at the Fermi level are averaged over about 0.1 eV.", "A label such as Ni1 counts that element's sites, in the structure's order.", "The formation energy is relative to ferromagnetic fcc Ni and hcp Ru.", "Our list of phases has no other structure of this formula, so none was compared.", "The calculation leaves out spin–orbit coupling, which is strong on Ru, and can change or remove the moments, and with them the order and any gap.", "r²SCAN can give a metal moments that are too large, or that the real one lacks, and can choose the wrong order."], "values": {"formation_energy_eV_per_atom": 0.035, "energy_above_hull_meV_per_atom": 35, "cohesive_energy_eV_per_atom": 4.8, "band_gap_eV": 0.0, "states_at_fermi_level_per_eV_per_atom": 0.78, "unenhanced_sommerfeld_coefficient_mJ_per_K2_per_mol_of_atoms": 1.83, "density_g_per_cm3": 9.58, "volume_Å3_per_atom": 10.99, "magnetic_order": "ferromagnetic", "kind_of_order_is_decided_in_this_method": true, "net_moment_μB_per_formula_unit": 7.81, "dimensions_of_bonding": 3, "is_polar": false, "nearest_neighbours_Å": {"Ni–Ni": 2.46, "Ni–Ru": 2.51}, "neighbours": {"Ni1": "10 Ni at 2.47 to 2.52 Å and 2 Ru at 2.51 Å [cuboctahedron]", "Ni2": "11 Ni (1 at 2.46, 6 at 2.48 and 4 at 2.51 Å) and 1 Ru at 2.51 Å [cuboctahedron]", "Ru": "12 Ni at 2.51 Å [cuboctahedron]"}, "shortest_distances_of_other_pairs_Å": {"Ru–Ru": 3.54}, "lowest_mixture_of_other_formulas": [{"formula": "Ni", "share_of_atoms": 0.889}, {"formula": "Ru", "share_of_atoms": 0.111}], "energy_above_that_mixture_meV_per_atom": 35}, "structure": {"cell": {"a": 7.476, "c": 3.541}, "sites": [["Ni", "8h", 0.3318, 0.3318, 0], ["Ni", "8i", 0.3356, 0, 0], ["Ru", "2a", 0, 0, 0]], "relaxed_in": "r²SCAN", "before_relaxation": {"source": "a calculated one from the Alexandria database", "space_group": "I4/mmm", "cell": {"a": 7.557, "c": 3.563}, "sites": [["Ni", "8h", 0.3321, 0.3321, 0], ["Ni", "8i", 0.335, 0, 0], ["Ru", "2a", 0, 0, 0]]}}, "notes_on_the_results": {"notes": ["The relaxed crystal is itself among the listed phases, one from Alexandria."]}, "run_times": {"relaxation_and_ground_state": ["The learned potential PET-OMat, first guess at the structure, which DFT may not use (9 atoms): 9 s on 4 vCPUs (AMD EPYC).", "r²SCAN single point, 2 runs (9 atoms, spin-polarised): 21 s (81 k-points) and 25 s (1,029 k-points) on 4 vCPUs (AMD EPYC).", "r²SCAN relaxation (9 atoms, 375 k-points, spin-polarised, 5 steps): 32 s on 4 vCPUs (Intel Xeon Platinum 8259CL).", "r²SCAN single point, 6 runs (9 atoms, light settings): from 11 s (648 k-points) to 25 s (648 k-points, spin-polarised) on 4 vCPUs (AMD EPYC), summing to 1.9 min.", "r²SCAN single point, 8 runs (spin-polarised): from 12 s (18 atoms, 324 k-points, light settings) to 77 s (36 atoms, 300 k-points) on 16 vCPUs (AMD EPYC), summing to 4.4 min.", "r²SCAN relaxation, 2 runs (spin-polarised): 21 s (18 atoms, 192 k-points, 6 steps) and 58 s (36 atoms, 96 k-points, 5 steps) on 16 vCPUs (AMD EPYC).", "r²SCAN single point with band energies (9 atoms, 1,029 k-points, bands at 229 k-points, spin-polarised): 65 s on 4 vCPUs (Intel Xeon Platinum 8488C).", "Together these used 1.8 vCPU-hours."]}}